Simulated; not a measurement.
{"formula": "Ca5In", "space_group": "P4/mmm", "property": "electric field gradients and quadrupole couplings", "method": {"name": "r²SCAN", "program": "dft", "known_error": "In our tests on 74 crystals, 83 quadrupole couplings of various elements lay typically 10% from the measured ones, and within 25% four times in five, though small ones can be far off."}, "notes": ["The gradients are for atoms at rest. Vzz is the tensor's principal value of largest size. A coupling is the size of eQVzz/h, for the isotope's tabulated quadrupole moment Q (Stone, IAEA, INDC(NDS)-0833, 2021). A site's number counts its element's sites in the structure's order.", "Spin–orbit coupling is left out, which can move the gradients at and beside In. In our tests it moved some heavy elements' by next to nothing, and Bi's in Bi₂Se₃ by over half."], "caution": "Some of these results are doubtful; see the notes after them.", "structure": {"cell": {"a": 3.925, "c": 14.827}, "sites": [["Ca", "1a", 0, 0, 0], ["Ca", "2g", 0, 0, 0.3765], ["Ca", "2h", 0.5, 0.5, 0.186], ["In", "1d", 0.5, 0.5, 0.5]], "relaxed_in": "r²SCAN", "starting_structure": "a calculated one from the Alexandria database"}, "values": {"sites": {"Ca1": {"Vzz_1e21_V_per_m2": 0.33, "asymmetry": 0.0, "isotope": "43Ca", "quadrupole_coupling_size_MHz": 0.325, "highest_NQR_line_MHz": 0.07}, "Ca2": {"Vzz_1e21_V_per_m2": -0.02}, "Ca3": {"Vzz_1e21_V_per_m2": 0.27, "asymmetry": 0.0, "isotope": "43Ca", "quadrupole_coupling_size_MHz": 0.268, "highest_NQR_line_MHz": 0.057}, "In": {"Vzz_1e21_V_per_m2": -4.78, "asymmetry": 0.0, "Vzz_axis": "along c", "isotope": "115In", "quadrupole_coupling_size_MHz": 89.2, "highest_NQR_line_MHz": 14.9}}}, "ground_state": {"method": "r²SCAN", "program": "dft", "energy_above_hull_meV_per_atom": 59, "magnetic_order": "none"}, "notes_on_the_results": {"notes": ["By Löwdin's projections, In's p orbital along the axis of Vzz holds 1.06 electrons, and the two across it 0.81 each on average. These counts move charge from anions to cations, so they compare only between sites with like neighbours, and to about 0.03 electron. In our tests such counts followed large changes of a gradient, but not always those of about 10%.", "At Ca1, Ca2 and Ca3, a coarser mesh of k-points may change the gradient by up to a quarter, or by 0.04 × 10²¹ V/m² where it is small.", "At Ca2 the asymmetry comes out as 0.00, and 43Ca's coupling and highest NQR line as 0.023 and 0.005 MHz. Only Vzz is given as a value, and it shows only that the gradient is near zero, since in a metal so small a one may be mostly the k-mesh's noise."]}, "run_times": {"this_property": ["r²SCAN single point with electric field gradients (6 atoms, 1,734 k-points): 7 s on 16 vCPUs (AMD EPYC).", "r²SCAN single point with electric field gradients (6 atoms, 768 k-points): 14 s on 4 vCPUs (AMD EPYC).", "r²SCAN single point (6 atoms, 392 k-points): 18 s on 4 vCPUs (AMD EPYC).", "Together these used 4.0 vCPU-minutes."]}}